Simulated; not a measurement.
{"formula": "CuCo2FeCr8S16", "space_group": "R3m", "property": "magnetic ground state among collinear orders", "method": {"name": "r²SCAN", "program": "dft", "known_error": "On insulators without a U in our tests, it told rightly whether a magnet has a net moment or is an antiferromagnet in 124 of 135, missed measured ordered moments by 0.4 μB on average, and gave an order to 9 of 22 that really have none. Its competing phases and elements may have used any of our builds. Put on one zero, their energies agreed within 0.13 meV per atom in nine of ten, but about one magnetic run in fifty ended in another state."}, "notes": ["The moments are spins alone, and a site's is that within a sphere whose radius is about 0.4 of its atom's shortest bond.", "A label such as Co1 counts that element's sites, in the structure's order.", "r²SCAN's large moments can open a gap in a chalcogenide or pnictide of Fe, Co or Ni that is really a metal, as FeSe is, though a real gap may also be over twice as wide."], "caution": "Some of these results are doubtful; see the notes after them.", "values": {"magnetic_order": "ferrimagnetic", "kind_of_order_is_decided_in_this_method": true, "net_moment_μB_per_formula_unit": 13.0, "magnetisation_T": 0.31, "site_moments_μB": {"Cu": -0.09, "Co1": -2.28, "Co2": -2.31, "Fe": -3.46, "Cr1": 2.71, "Cr2": 2.67, "Cr3": 2.69, "Cr4": 2.67, "S1": -0.1, "S2": -0.13, "S3": -0.14, "S4": -0.08, "S5": -0.14, "S6": -0.1, "S7": -0.12, "S8": -0.1}, "list_of_orders": [{"order": "the ground state's order (spins opposed in none of the Cr1–Cr3 pairs at 3.44 Å, none of the Cr2–Cr4 pairs at 3.52 Å, none of the Cr2–Cr3 pairs at 3.53 Å, all of the Co2–Cr3 pairs at 4.12 Å and all of the Co1–Cr2 pairs at 4.13 Å)", "energy_meV_per_magnetic_atom": -91}, {"order": "spins opposed in none of the Cr1–Cr3 pairs at 3.44 Å, none of the Cr2–Cr4 pairs at 3.52 Å, none of the Cr2–Cr3 pairs at 3.53 Å, none of the Co2–Cr3 pairs at 4.12 Å and all of the Co1–Cr2 pairs at 4.13 Å", "energy_meV_per_magnetic_atom": -81}, {"order": "spins opposed in none of the Cr1–Cr3 pairs at 3.44 Å, none of the Cr2–Cr4 pairs at 3.52 Å, all of the Cr2–Cr3 pairs at 3.53 Å, none of the Co2–Cr3 pairs at 4.12 Å and none of the Co1–Cr2 pairs at 4.13 Å", "energy_meV_per_magnetic_atom": -79}, {"order": "spins opposed in all of the Cr1–Cr3 pairs at 3.44 Å, none of the Cr2–Cr4 pairs at 3.52 Å, none of the Cr2–Cr3 pairs at 3.53 Å, all of the Co2–Cr3 pairs at 4.12 Å and all of the Co1–Cr2 pairs at 4.13 Å", "energy_meV_per_magnetic_atom": -76}, {"order": "Co and Cr opposed to Fe", "energy_meV_per_magnetic_atom": -59}, {"order": "Co opposed to Fe and Cr (spins opposed in none of the Cr1–Cr3 pairs at 3.44 Å, none of the Cr2–Cr4 pairs at 3.52 Å, none of the Cr2–Cr3 pairs at 3.53 Å, all of the Co2–Cr3 pairs at 4.12 Å and all of the Co1–Cr2 pairs at 4.13 Å)", "energy_meV_per_magnetic_atom": -49}, {"order": "parallel spins", "energy_meV_per_magnetic_atom": 0}]}, "structure": {"cell": {"a": 7.004, "c": 34.322}, "sites": [["Cu", "3a", 0, 0, -0.0001], ["Co", "3a", 0, 0, 0.1248], ["Co", "3a", 0, 0, 0.5], ["Fe", "3a", 0, 0, 0.6251], ["Cr", "3a", 0, 0, 0.3142], ["Cr", "3a", 0, 0, 0.812], ["Cr", "9b", 0.165, 0.835, 0.3957], ["Cr", "9b", 0.1655, 0.8345, 0.8955], ["S", "3a", 0, 0, 0.1913], ["S", "3a", 0, 0, 0.4336], ["S", "3a", 0, 0, 0.6913], ["S", "3a", 0, 0, 0.9333], ["S", "9b", 0.1564, 0.8436, 0.2696], ["S", "9b", 0.1562, 0.8438, 0.7695], ["S", "9b", 0.1776, 0.8224, 0.5221], ["S", "9b", 0.1772, 0.8228, 0.0224]], "relaxed_in": "r²SCAN", "starting_structure": "a calculated one from the Alexandria database"}, "ground_state": {"method": "r²SCAN", "program": "dft", "energy_above_hull_meV_per_atom": 4}, "notes_on_the_results": {"notes": ["By their coarse meshes of k-points, the list's energies can be several meV off.", "Spins are parallel out to 3.57 Å, and opposed in all of the Co2–Cr3 pairs at 4.10 Å and in all of the Co2–Cr4 pairs at 4.10 Å.", "This is the lowest state found from 64 collinear starts. The list's distances and energies, per Co or Fe or Cr atom, are from rougher runs with fewer k-points, on the structure relaxed from parallel spins. With the two compared states relaxed and with the full k-points, this state lies 95 meV per Co or Fe or Cr atom below parallel spins. The list leaves out further states, from −78 up."]}}